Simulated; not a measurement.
{"series": "Binding of C₂O₄²⁻, to give Ni(II) with n × oxalate, at a net charge of +2 − 2n", "what_changes": "the number of ligands, n", "about": "These values are gathered from the members' own records, and the series may have further members that aren't given here. A pair of members is compared in the methods that have both. The methods disagree on it if two put it in opposite orders, each by more than any stated margin, and it's otherwise too close to tell if one is within that margin. Signs are counted likewise. A percentage is null where the mean size is within the margin. Agreement between methods doesn't show that they're right.", "quantities": [{"quantity": "log₁₀ K of binding, with 12 outer waters", "methods_and_checks": ["Single points in def2-TZVPD and SMD water, with any CCSD(T) in a local approximation (DLPNO) and near its basis limit, on B3LYP-D4's structures and vibrations of the lowest forms that a learned potential proposed, at 25 °C. Any CCSD(T) has ωB97M-V's outer waters. All methods share their arrangements, which scatter by about 6 kJ/mol a solute, so small differences between members may be chance. Against 553 binding constants that were measured, or follow from measured constants, ωB97M-V's values with 12 outer waters were 2.5 powers of ten off on average (50% of their mean size), with a mean error of +1.8. The other methods' average misses were: PBE0-D3(BJ) 3.3, r²SCAN-D4 2.9, CCSD(T) 2.5 (on 131). Between like-charged cases that differ only in the ion or the ligand, the 2741 changes were off by 67% of their measured mean size, and 92% of the 1754 of a power of ten or more had the right sign. Within one oxidation state, the 2708 changes were off by 67% of their measured mean size, and 92% of the 1736 of a power of ten or more had the right sign. The check of ωB97M-V, whose marks were 2 powers of ten, 50% and 85%, was missed."], "members": [{"member": "n = 1", "note": "[Ni(H₂O)₆]²⁺ + C₂O₄²⁻ ⇌ [Ni(C₂O₄)(H₂O)₄] + 2 H₂O.", "ωB97M-V": 9.4, "PBE0-D3(BJ)": 9.4, "r²SCAN-D4": 9.8}, {"member": "n = 2", "note": "[Ni(C₂O₄)(H₂O)₄] + C₂O₄²⁻ ⇌ [Ni(C₂O₄)₂(H₂O)₂]²⁻ + 2 H₂O.", "ωB97M-V": 4.0, "PBE0-D3(BJ)": 4.9, "r²SCAN-D4": 3.8}], "agreement": {"margin": 0.5, "all methods": {"on_each_member's_sign": {"agree": 2, "disagree": 0}, "on_each_pair's_order": {"agree": 1, "disagree": 0}}, "PBE0-D3(BJ) against ωB97M-V": {"on_each_member's_sign": {"agree": 2, "disagree": 0}, "on_each_pair's_order": {"agree": 1, "disagree": 0}, "mean_difference": 0.45, "mean_absolute_difference_as_percent_of_the_mean_size": 6.7, "mean_absolute_difference_in_changes_between_members_as_percent_of_their_mean_size": 16.7}, "r²SCAN-D4 against ωB97M-V": {"on_each_member's_sign": {"agree": 2, "disagree": 0}, "on_each_pair's_order": {"agree": 1, "disagree": 0}, "mean_difference": 0.1, "mean_absolute_difference_as_percent_of_the_mean_size": 4.5, "mean_absolute_difference_in_changes_between_members_as_percent_of_their_mean_size": 11.1}}}, {"quantity": "log₁₀ K of binding, with no outer waters", "methods_and_checks": ["Single points in def2-TZVPD and SMD water, with any CCSD(T) in a local approximation (DLPNO) and near its basis limit, on B3LYP-D4's structures and vibrations of the lowest forms that a learned potential proposed, at 25 °C. Each species' form was chosen by ωB97M-V, allowing for outer waters, and so needn't be its lowest without them, or in another method. Against 553 binding constants that were measured, or follow from measured constants, ωB97M-V's values with no outer waters were 9.3 powers of ten off on average (185% of their mean size), with a mean error of +9.3. The other methods' average misses were: PBE0-D3(BJ) 10.0, r²SCAN-D4 10.1, LC-ωPBE-D3(BJ) 10.4, CCSD(T) 9.1 (on 188). Between like-charged cases that differ only in the ion or the ligand, the 2741 changes were off by 121% of their measured mean size, and 93% of the 1754 of a power of ten or more had the right sign. Within one oxidation state, the 2708 changes were off by 120% of their measured mean size, and 93% of the 1736 of a power of ten or more had the right sign. The check of ωB97M-V, whose marks were 2 powers of ten, 50% and 85%, was missed."], "members": [{"member": "n = 1", "note": "[Ni(H₂O)₆]²⁺ + C₂O₄²⁻ ⇌ [Ni(C₂O₄)(H₂O)₄] + 2 H₂O.", "ωB97M-V": 15.4, "PBE0-D3(BJ)": 15.1, "r²SCAN-D4": 15.9, "LC-ωPBE-D3(BJ)": 15.8}, {"member": "n = 2", "note": "[Ni(C₂O₄)(H₂O)₄] + C₂O₄²⁻ ⇌ [Ni(C₂O₄)₂(H₂O)₂]²⁻ + 2 H₂O.", "ωB97M-V": 10.7, "PBE0-D3(BJ)": 10.1, "r²SCAN-D4": 10.8, "LC-ωPBE-D3(BJ)": 10.8}], "agreement": {"margin": 0.5, "all methods": {"on_each_member's_sign": {"agree": 2, "disagree": 0}, "on_each_pair's_order": {"agree": 1, "disagree": 0}}, "PBE0-D3(BJ) against ωB97M-V": {"on_each_member's_sign": {"agree": 2, "disagree": 0}, "on_each_pair's_order": {"agree": 1, "disagree": 0}, "mean_difference": -0.45, "mean_absolute_difference_as_percent_of_the_mean_size": 3.4, "mean_absolute_difference_in_changes_between_members_as_percent_of_their_mean_size": 6.4}, "r²SCAN-D4 against ωB97M-V": {"on_each_member's_sign": {"agree": 2, "disagree": 0}, "on_each_pair's_order": {"agree": 1, "disagree": 0}, "mean_difference": 0.3, "mean_absolute_difference_as_percent_of_the_mean_size": 2.3, "mean_absolute_difference_in_changes_between_members_as_percent_of_their_mean_size": 8.5}, "LC-ωPBE-D3(BJ) against ωB97M-V": {"on_each_member's_sign": {"agree": 2, "disagree": 0}, "on_each_pair's_order": {"agree": 1, "disagree": 0}, "mean_difference": 0.25, "mean_absolute_difference_as_percent_of_the_mean_size": 1.9, "mean_absolute_difference_in_changes_between_members_as_percent_of_their_mean_size": 6.4}}}, {"quantity": "the product's shortest bond from the centre to that ligand, in Å", "methods_and_checks": ["B3LYP-D4 in C-PCM water, with no outer waters. Each species' form was chosen by ωB97M-V, allowing for outer waters, and so needn't be its lowest without them, or in another method."], "members": [{"member": "n = 1", "note": "In [Ni(C₂O₄)(H₂O)₄].", "B3LYP-D4": 2.03}, {"member": "n = 2", "note": "In [Ni(C₂O₄)₂(H₂O)₂]²⁻.", "B3LYP-D4": 2.04}]}]}